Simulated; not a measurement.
{"formula": "VMoO2", "space_group": "Pc", "property": "band gap", "method": {"name": "HSE06, without phonons or spin–orbit coupling", "program": "our DFT code", "known_error": "In our tests HSE06 left no gap in two magnets that are measured to have one of about 1 eV or more."}, "notes": ["The calculation keeps the crystal's symmetry, so it could miss a gap that needs orbitals or charges to order, or atoms to pair.", "Spin–orbit coupling, which is left out, can open a gap in a partly filled 4d or 5d shell.", "An atomic sphere holds only a third to three quarters of a 4d or 5d ion's spin.", "The remaining notes are on the crystal's structure and ground state.", "The gap in r²SCAN+U may be too narrow, but a U on Mo or W can also open a gap in a crystal that is really a metal.", "r²SCAN+U can choose the wrong magnetic order, or give one to a crystal that really has none.", "In r²SCAN+U, our DFT code puts Mo₂O₃, of which our lists have no measured sample, 0.2 eV per Mo below a mixture of Mo and MoO₂, while VASP, whose U acts on differently defined d orbitals, puts it 0.1 above. So the energy of a reaction in which trivalent Mo changes its valence is unsure by a few tenths of an eV per Mo, which can bear on the energy above the hull.", "With a U, an order of the d orbitals can distort a crystal far more than it really does."], "caution": "The crystal's structure or ground state is in some doubt; see the notes after the results.", "values": {"band_gap_eV": 0.0, "sizes_of_the_largest_moments_within_atomic_spheres_μB": {"Mo": 1.74, "V": 1.53}}, "structure": {"cell": {"a": 6.547, "b": 3.053, "c": 5.258, "beta": 106.36}, "sites": [["V", "2a", 0, 0.2474, 0], ["Mo", "2a", 0.4992, 0.2992, 0.5022], ["O", "2a", 0.162, 0.2367, 0.3845], ["O", "2a", 0.837, 0.2738, 0.6134]], "relaxed_in": "r²SCAN+U (U = 1 eV on V and 2.7 eV on Mo)", "starting_structure": "a calculated one from the Alexandria database"}, "ground_state": {"method": "r²SCAN+U", "program": "our DFT code", "energy_above_hull_meV_per_atom": 243, "band_gap_eV": 0.19, "magnetic_order": "antiferromagnetic"}, "notes_on_the_results": {"notes": ["The valence and conduction bands overlap, by at least 0.26 eV.", "The remaining notes are on the crystal's structure and ground state.", "The crystal's relaxation began in space group R-3m with 4 atoms in the primitive cell, and didn't keep that symmetry.", "The lowest calculated mixture of competing phases rests on the fitted energy of Mo, with which that metal's compounds are usually off by 0.1 eV for each of its atoms, and seldom by over 0.3. Alloys and other metal-rich compounds of Mo are left out in r²SCAN+U, and one of them might lower the mixture.", "A U works against bonds between atoms of Mo or W, and favours moments in their place: in our tests with r²SCAN, it removed the pairs of MoO₂'s measured structure, and took the real La₂Mo₂O₇ from 9 to 67 meV per atom above the hull. Here such atoms have moments and lie near enough to bond, so those moments, the structure and any gap may be false, and the crystal may seem more stable than it is."]}, "run_times": {"this_property": ["Our DFT code, HSE06 single point with band energies, 2 runs (16 atoms, 48 k-points, bands at 7 k-points, spin-polarised): 7.1 to 12 min each on 16 vCPUs (AMD EPYC).", "Our DFT code, PBEsol+U single point, 2 runs (16 atoms, 15 k-points, spin-polarised): 9 to 10 s each on 4 vCPUs (AMD EPYC).", "Our DFT code, PBEsol+U search for the lowest filling of the orbitals (16 atoms, 15 k-points, spin-polarised, light settings): 1.9 min on 4 vCPUs (AMD EPYC).", "Together these used 5.3 vCPU-hours."]}}